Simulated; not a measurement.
{"formula": "Li2MnBr6", "space_group": "R-3", "property": "relaxed structure and formation energy", "method": {"name": "r²SCAN+U+rVV10 (U = 1.7 eV on Mn)", "program": "dft", "known_error": "On oxides and halides with a U in our tests, it missed measured formation enthalpies by 0.03 eV per atom and volumes by 2% on average. Its competing phases and elements may have used any of our builds. Put on one zero, their energies agreed within 0.13 meV per atom in nine of ten, but about one magnetic run in fifty ended in another state."}, "notes": ["A learned potential took the relaxation's first steps, and DFT finished it. No distortion of lower symmetry was looked for, except any that an order of spins or orbitals brings, so the crystal may be unstable against one.", "The hull is built from a list of measured and predicted phases of these elements, in the same method. Most of those were relaxed by a learned potential and then loosely by DFT, which in a few left the potential's cell as it was.", "The energies of the metals with a U, and of O₂, F₂ and Cl₂, each have a shift that is fitted to measured formation enthalpies.", "The formation energy is relative to bcc Li, Mn's fitted energy and solid Br₂.", "In our tests on five chlorides and bromides, the gap in r²SCAN with a U was up to 1.5 eV too narrow.", "r²SCAN+U+rVV10 can choose the wrong magnetic order, or give one to a crystal that really has none."], "values": {"formation_energy_eV_per_atom": -1.133, "energy_above_hull_meV_per_atom": 59, "band_gap_eV": 0.53, "gap_is_direct": false, "least_direct_gap_eV": 0.81, "density_g_per_cm3": 4.12, "volume_Å3_per_atom": 24.53, "magnetic_order": "ferromagnetic", "kind_of_order_is_decided_in_this_method": true, "net_moment_μB_per_formula_unit": 3.0, "dimensions_of_bonding": 2, "is_polar": false, "nearest_neighbours_Å": {"Mn–Br": 2.48, "Li–Br": 2.67}, "neighbours": {"Li": "6 Br (3 at 2.67 and 3 at 2.68 Å) [LiBr₆ octahedron, angles 83 to 95°]", "Mn": "6 Br at 2.48 Å [MnBr₆ octahedron]", "Br": "1 Mn at 2.48 Å and 2 Li at 2.67 and 2.68 Å"}, "shortest_distances_of_other_pairs_Å": {"Li–Mn": 3.75, "Li–Li": 3.75}, "lowest_mixture_of_other_formulas": [{"formula": "Li2MnBr4", "space_group": "Cmmm", "share_of_atoms": 0.778, "formation_energy_eV_per_atom": -1.532, "structure_is_from": "the Materials Project"}, {"formula": "Br2", "share_of_atoms": 0.222}], "energy_above_that_mixture_meV_per_atom": 59}, "structure": {"cell": {"a": 6.501, "c": 18.096}, "sites": [["Li", "6c", 0, 0, 0.331], ["Mn", "3a", 0, 0, 0], ["Br", "18f", 0.0069, 0.3135, 0.0801]], "relaxed_in": "r²SCAN+U+rVV10 (U = 1.7 eV on Mn)", "before_relaxation": {"source": "a calculated one, made by putting other elements into a structure from the Materials Project or the Crystallography Open Database and relaxing it with the learned potential PET-OMat", "space_group": "R-3", "cell": {"a": 6.609, "c": 19.981}, "sites": [["Li", "6c", 0, 0, 0.3327], ["Mn", "3a", 0, 0, 0], ["Br", "18f", 0.0018, 0.305, 0.0719]]}}, "notes_on_the_results": {"notes": ["Through its 6 Br, Li shares edges with 3 Li and 3 Mn. Through its 6 Br, Mn shares edges with 6 Li.", "The strongest bonds, judged by their lengths, form layers, and the shortest contact between those is Br–Br at 3.77 Å.", "An estimate puts this formula's other structure higher. It rests on a stored DFT result in the DFT code's r²SCAN+U, shifted by a fit to the scale of the DFT code's r²SCAN+U+rVV10. Only the shift depends on a structure that a learned potential relaxed. The nearest is in space group P-31m, and is estimated to lie about 20 meV per atom higher.", "The relaxed crystal is itself among the listed phases, one from our own calculations.", "Occupations of the d shells' natural orbitals, out of 1 for each spin, with U = 1.7 eV on Mn: Mn, majority 1.00 × 3, 0.75 × 2 and minority 0.28 × 2, 0.07 × 3.", "The band gap is indirect, from Γ to a point near k = (0.38, −0.25, 0.99). Both edges of the gap belong to the majority spin. The least direct gap within one spin lies at a point near k = (0.34, −0.14, 0.49). Here k is in the reciprocal axes of the conventional cell."]}, "run_times": {"relaxation_and_ground_state": ["r²SCAN+U+rVV10 single point, 5 runs (9 atoms, spin-polarised): from 5 s (4×4×4 k-mesh, light settings) to 17 s (98 k-points, light settings) on 4 vCPUs (Intel Xeon), summing to 62 s.", "r²SCAN+U+rVV10 single point, 9 runs (spin-polarised): from 3 s (18 atoms, 32 k-points, light settings) to 27 s (36 atoms, 16 k-points, light settings) on 16 vCPUs, summing to 89 s.", "r²SCAN+U+rVV10 relaxation, 6 runs (spin-polarised): from 3 s (9 atoms, 98 k-points, 2 steps) to 92 s (36 atoms, 64 k-points, 2 steps) on 16 vCPUs, summing to 2.4 min.", "r²SCAN+U+rVV10 single point with band energies, 3 runs (9 atoms, 256 k-points, spin-polarised): from 7 s (bands at 15 k-points) to 18 s (bands at 90 k-points) on 16 vCPUs, summing to 33 s.", "Together these used 76 vCPU-minutes."]}}